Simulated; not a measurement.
{"formula": "Cr3Pd12Ga", "space_group": "P4/mmm", "property": "magnetic ground state among collinear orders", "method": {"name": "r²SCAN", "program": "dft", "known_error": "On metals of V to Ni other than oxides and halides in our tests, it told rightly whether a magnet has a net moment or is an antiferromagnet in 82 of 96, made strong magnets' net moments 14% too large on average, and gave moments to 13 of 22 that have no magnetic order. Its competing phases and elements may have used any of our builds. Put on one zero, their energies agreed within 0.13 meV per atom in nine of ten, but about one magnetic run in fifty ended in another state."}, "notes": ["The moments are spins alone, and a site's is that within a sphere whose radius is about 0.4 of its atom's shortest bond.", "A label such as Cr1 counts that element's sites, in the structure's order.", "r²SCAN puts the magnetic metals Cr, Fe and Co too low in energy beside many of their compounds, so one that has been made can seem unstable, most of all where that element is among its competing phases.", "Plain r²SCAN's moments in the antiferromagnetic metals that we tested were about right where the measured ones are large, but 1 to 2 μB too high where those are about 2 μB or less. Plain r²SCAN also gives moments, small or large, to many metals that have no magnetic order."], "caution": "Some of these results are doubtful; see the notes after them.", "structure": {"cell": {"a": 3.899, "c": 15.481}, "sites": [["Cr", "1a", 0, 0, 0], ["Cr", "2g", 0, 0, 0.2503], ["Pd", "1c", 0.5, 0.5, 0], ["Pd", "1d", 0.5, 0.5, 0.5], ["Pd", "2h", 0.5, 0.5, 0.2505], ["Pd", "4i", 0, 0.5, 0.1253], ["Pd", "4i", 0, 0.5, 0.3762], ["Ga", "1b", 0, 0, 0.5]], "relaxed_in": "r²SCAN", "starting_structure": "a calculated one from the Alexandria database"}, "values": {"magnetic_order": "antiferromagnetic", "kind_of_order_is_decided_in_this_method": true, "net_moment_μB_per_formula_unit": 0.0, "site_moments_μB": {"Cr1": [3.45, -3.45], "Cr2": [3.39, -3.39]}, "list_of_orders": [{"order": "the ground state's order (spins opposed in all of the Cr1–Cr2 pairs at 3.87 Å, all of the Cr1–Cr1 pairs at 3.90 Å and none of the Cr2–Cr2 pairs at 7.73 Å)", "energy_meV_per_magnetic_atom": -129}, {"order": "spins opposed in all of the Cr1–Cr2 pairs at 3.87 Å, all of the Cr1–Cr1 pairs at 3.90 Å and all of the Cr2–Cr2 pairs at 7.73 Å", "energy_meV_per_magnetic_atom": -124}, {"order": "spins opposed in none of the Cr1–Cr2 pairs at 3.87 Å, all of the Cr1–Cr1 pairs at 3.90 Å and none of the Cr2–Cr2 pairs at 7.73 Å", "energy_meV_per_magnetic_atom": -7.6}, {"order": "parallel spins", "energy_meV_per_magnetic_atom": 0}]}, "ground_state": {"method": "r²SCAN", "program": "dft", "energy_above_hull_meV_per_atom": 13}, "notes_on_the_results": {"notes": ["By their coarse meshes of k-points, the list's energies can be several meV off.", "Spins are opposed in all of the Cr1–Cr2 pairs at 3.87 Å and in all of the Cr1–Cr1 pairs at 3.90 Å.", "This is the lowest state found from 13 collinear starts. The list's distances and energies, per Cr, are from rougher runs with fewer k-points, on the structure relaxed from parallel spins. With the full k-points, and relaxed only where that promised a gain, this state lies 131 meV per Cr below parallel spins. Relaxing this order promised next to no gain, so its structure is the one to which the parallel start relaxed. The list leaves out further states, from −6.9 up."]}}